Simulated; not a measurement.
{"formula": "Ba6Bi2Te3O18", "space_group": "Immm", "property": "Bader charges", "method": {"name": "r²SCAN, with Bader's analysis of the density", "program": "our DFT code", "known_error": "In our tests on over 100 crystals, our DFT code's and VASP's mean charges of an element differed by 0.01 e in the median, and by about 0.3 e at most, in perchlorates, where our DFT code's match a calculation with all the electrons."}, "notes": ["Sites are numbered by element in the order of the structure's list, and are given only where an element's atoms differ by 0.05 e or more.", "A Bader charge is not an oxidation state: in a salt it's usually smaller, and in an alloy it also counts how the atoms share the space.", "Our own script averages the atoms' charges, and gives any maximum of the density on a bond between two like atoms of a non-metal or metalloid to those atoms.", "The values leave out spin–orbit coupling.", "The remaining notes are on the crystal's structure and ground state.", "With spin–orbit coupling a gap in r²SCAN is usually too narrow, so it needn't be nearer the real one than the gap without."], "values": {"mean_charges_e": {"Ba": 1.62, "Bi": 2.06, "Te": 3.36, "O": -1.33}, "charges_of_unlike_sites_e": {"O1": -1.28, "O2": -1.35, "O3": -1.35, "O4": -1.33, "O5": -1.31}, "mean_basin_volumes_Å3": {"Ba": 23.7, "Bi": 16.0, "Te": 8.5, "O": 14.5}}, "structure": {"cell": {"a": 6.003, "b": 8.519, "c": 18.053}, "sites": [["Ba", "4g", 0, 0.2776, 0], ["Ba", "8l", 0, 0.2329, 0.3467], ["Bi", "4i", 0, 0, 0.1664], ["Te", "2b", 0, 0.5, 0.5], ["Te", "4j", 0.5, 0, 0.3314], ["O", "4h", 0, 0.278, 0.5], ["O", "8l", 0, 0.2699, 0.1685], ["O", "8m", 0.2699, 0, 0.0771], ["O", "8m", 0.2713, 0, 0.2555], ["O", "8m", 0.275, 0, 0.4058]], "relaxed_in": "r²SCAN", "starting_structure": "a calculated one from the Materials Project"}, "ground_state": {"method": "r²SCAN", "program": "our DFT code", "energy_above_hull_meV_per_atom": 0, "magnetic_order": "none"}, "notes_on_the_results": {"notes": ["The remaining notes are on the crystal's structure and ground state.", "Without spin–orbit coupling, a wide gap in r²SCAN of an oxide of Bi is typically within about 10% of the measured edge of absorption."]}, "run_times": {"this_property": ["Our DFT code, r²SCAN single point with Bader charges (29 atoms, 72 k-points): 27 s on 16 vCPUs (AMD EPYC)."]}}